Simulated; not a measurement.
{"title": "Diffusion of Bi through MoP, by Mo vacancies", "series": ["Bi in conducting borides, oxides and phosphides, on a metal's site", "Guests in MoP, on the Mo site"], "method": "Plane-wave PAW DFT in our DFT code, in a neutral periodic cell of the ideal crystal, of fixed size, at 0 K, with no zero-point energy or spin–orbit coupling. The learned potentials PET-MAD-S 1.6 and PET-OMat-S 1.0 proposed starting structures, and give none of the values. r²SCAN relaxed them with quicker settings: a 2×2×2 k-mesh, a smearing of 0.2 eV, coarser grids, larger cores for a host's late metals, and plane waves that fade out around 390 eV. r²SCAN's energies are single points at those structures, on a 5×5×5 mesh (interpolated from a coarser one) with that cutoff at 450 eV and a search for lower electronic and magnetic states, and are extrapolated from a smearing of 0.1 eV to none. PBEsol, RPBE and optB86b-vdW gave single points on the coarse mesh, with spin only where r²SCAN has moments and with those structures stretched to each one's own lattice, and take r²SCAN's correction for the mesh.", "search": "As the barrier was high, each potential led a search of its own. In the one that is kept, the potential found 27 forms and tried 240 paths between them. Over both, r²SCAN made 52 relaxations, screened the saddles that could matter by single points, and made 40 climbing-image elastic bands, from bent starts. No saddle's vibrations were calculated. The search allows one vacancy, within 5.8 Å of the guest, and at most one host atom on a wrong site, so it leaves out clusters of vacancies. This is diffusion through the perfect lattice, while in a real film grain boundaries are often much faster.", "definitions": "The migration barrier is the highest saddle of the lowest path found on which the guest can travel without end, over the defect's lowest form. The pair has to travel as a whole, so the vacancy must also get round the guest, or leave it and come back. A binding energy is positive where the two attract. The activation energies are the highest saddle over the lone guest on its site, with and without the cost of making the vacancy, and hold at low temperature while few guests are paired. But where a vacancy costs less than the binding energy, most guests on these sites are paired in equilibrium, so the one with equilibrium vacancies counts from the pair, and equals the migration barrier. Clusters aren't allowed for. A guest that prefers another sort of site has to pay that difference too. A removed host atom goes to a reservoir at either of two limits. Each is where the host meets that pure element (body-centred cubic Mo; black P) or, if that comes first, where the other element's vacancies cost nothing. Each method has its own limits, which are named as in r²SCAN. These are outer bounds, which ignore antisites, the host's other compounds and any that the guest would form. A relaxation volume is by how much the defect would swell the crystal at a fixed shape (which the bulk modulus also assumes), and directions are on the conventional cell's three axes.", "known_errors": "Against measurements, the main method's activation energies with equilibrium vacancies, taken at a pure element's chemical potential or midway between the two and not at these records' narrower limits, were 51% off on average (2.25 eV, and at worst 101% too high, for Mo in MoSi₂) for 10 cases in TiC, ZrC, NbC, NiAl, MoSi₂, TiSi₂, CoSi₂ and TiN, and 9 were too high. That misses our mark for the values. The other functionals erred alike. The cell's size and the search's limits explain a part. The rest, which wasn't tested, is probably that real samples are off stoichiometry, and diffuse by clusters of defects or along boundaries. So diffusion in a real film may be many decades faster. The barrier wasn't checked apart from the other terms. In tests, a final mesh 1.6 times as dense moved 9 barriers by 0.01 eV on average (0.4% of their size, and 0.03 eV at most), and 21 vacancies' formation energies by 0.03 eV on average (1.4% of their size, and 0.13 eV at most). Cells of twice the size moved 14 barriers by 0.09 eV on average (3.0% of their size, and 0.39 eV at most), and 12 vacancies' formation energies by 0.07 eV on average (2.3% of their size, and 0.29 eV at most). VASP in our DFT code's place moved 7 barriers by 0.01 eV on average (0.3% of their size, and 0.02 eV at most), and 4 vacancies' formation energies by 0.01 eV on average (0.3% of their size, and 0.02 eV at most). The search can miss a lower path or form. Of 53 routes that a test searched again, twice as hard and with other potentials, 4 ended with a saddle or a resting form over 0.1 eV lower, and 2 with one that much higher, by up to 23% of the barrier. Binding energies are less sure in proportion. The denser mesh moved 7 of them by 0.03 eV on average (9% of their size, and 0.06 eV at most), and the larger cells moved 10 by 0.04 eV (10%, and 0.14 eV at most).", "doubts": ["Some of these results are doubtful; see the notes after them."], "host": {"name": "MoP", "structure": "WC type", "space_group": "P-6m2 (187)", "r²SCAN lattice constants, Å": [3.236, 3.236, 3.181], "r²SCAN bulk modulus, GPa": 233, "supercell": "128 sites, at least 12.73 Å from their images", "formation energy, eV per atom": {"r²SCAN": -0.71, "PBEsol": -0.76, "RPBE": -0.63, "optB86b-vdW": -0.69}, "r²SCAN mean Bader charges, e": {"Mo": 0.81, "P": -0.81}, "r²SCAN chemical potentials, in eV from the pure elements'": {"Mo-rich": {"Mo": 0.0, "P": -1.41}, "P-rich": {"Mo": -1.41, "P": 0.0}}}, "values": {"migration barrier, eV": {"r²SCAN": 3.94, "PBEsol": 4.12, "RPBE": 3.8, "optB86b-vdW": 3.95}, "vacancy's formation energy, eV": {"against pure Mo": {"r²SCAN": 2.31, "PBEsol": 2.41, "RPBE": 2.08, "optB86b-vdW": 2.24}, "Mo-rich": {"r²SCAN": 2.31, "PBEsol": 2.41, "RPBE": 2.08, "optB86b-vdW": 2.24}, "P-rich": {"r²SCAN": 0.9, "PBEsol": 0.88, "RPBE": 0.82, "optB86b-vdW": 0.87}}, "activation energy with equilibrium vacancies, eV": {"Mo-rich": {"r²SCAN": 5.73, "PBEsol": 6.05, "RPBE": 5.39, "optB86b-vdW": 5.71}, "P-rich": {"r²SCAN": 4.32, "PBEsol": 4.52, "RPBE": 4.14, "optB86b-vdW": 4.34}}, "binding energy of the lowest pair, eV": {"r²SCAN": 0.51, "PBEsol": 0.48, "RPBE": 0.48, "optB86b-vdW": 0.47}, "activation energy at a fixed concentration of vacancies, eV": {"r²SCAN": 3.42, "PBEsol": 3.64, "RPBE": 3.32, "optB86b-vdW": 3.48}, "r²SCAN binding energy of a pair 5.6 Å apart, partly with the quicker settings, eV": 0.08, "the path's highest hop that moves the guest": {"in which": "the guest moves 2.96 Å", "its top over the lowest pair, eV": {"r²SCAN": 1.3, "PBEsol": 1.38, "RPBE": 1.33, "optB86b-vdW": 1.36}}, "directions": "That barrier is for travel within the (0 0 1) plane or any equivalent. A vacancy that goes further than 5.8 Å from the guest wasn't tried, and might open more directions at that barrier.", "migration barrier in all three dimensions (an upper bound), eV": {"r²SCAN": 4.22, "PBEsol": 4.19, "RPBE": 3.98, "optB86b-vdW": 4.17}, "agreement": "r²SCAN, PBEsol, RPBE and optB86b-vdW put the migration barrier from 3.80 to 4.12 eV, a spread of 8% of r²SCAN's value."}, "rates": {"about": "Each is log₁₀ of a rate in s⁻¹, as ν exp(−E/kT) with that functional's energy. ν is 8.4 THz, the frequency in a sine-shaped well of the limiting hop's r²SCAN height, length and mass. That leaves out the entropy and the number of equivalent hops, which can add two or more decades, and an error of 0.1 eV is 0.75 decades at 400 °C.", "one pair's passages over the highest saddle": {"100 °C": {"r²SCAN": -40.3, "PBEsol": -42.7, "RPBE": -38.4, "optB86b-vdW": -40.4}, "400 °C": {"r²SCAN": -16.6, "PBEsol": -17.9, "RPBE": -15.5, "optB86b-vdW": -16.6}, "800 °C": {"r²SCAN": -5.6, "PBEsol": -6.4, "RPBE": -4.9, "optB86b-vdW": -5.6}}}, "the lowest form, in r²SCAN": {"form": "The guest is on a site of Mo, 0.14 Å from its centre. Empty site: Mo (3.1 Å from the guest).", "guest's nearest atoms' distances, Å": {"P": [2.65, 2.65, 2.66, 2.66, 2.71, 2.71], "Mo": [3.21, 3.22, 3.23, 3.23, 3.34, 3.34, 3.43]}, "guest's Bader charge, e": 0.85, "guest's Bader volume, Å³": 18.4, "guest's moment, μB": 0.0, "relaxation volume, Å³": 15.0, "atoms around the guest (x y z from it, Å)": "P 1.64 -1.07 -1.78; P 1.64 -1.06 1.79; P -0.13 2.01 -1.74; P -0.13 2.01 1.74; P -1.85 -0.99 -1.71; P -1.85 -0.99 1.71; Mo -0.14 -0.01 -3.21; Mo -0.14 -0.01 3.21; Mo 1.49 2.86 0.00; Mo 1.51 -2.85 0.00; Mo -1.77 -2.83 0.00; Mo -1.77 2.84 0.00; Mo -3.43 0.00 0.00"}, "the highest saddle, in r²SCAN": {"on a hop in which": "an atom of Mo moves 1.67 Å", "that atom's nearest atoms' distances, Å": {"P": [2.29, 2.29, 2.54, 2.54, 2.94, 2.94], "Mo": [2.66]}, "guest's nearest atoms' distances, Å": {"P": [2.64, 2.64, 2.66, 2.66, 2.71, 2.71], "Mo": [3.19, 3.22, 3.22, 3.23, 3.35, 3.36, 3.4]}, "guest's Bader charge, e": 0.84, "guest's Bader volume, Å³": 18.4, "guest's moment, μB": 0.01, "relaxation volume, Å³": 21.7, "atoms around the guest (x y z from it, Å)": "P 1.63 -1.07 1.78; P 1.63 -1.07 -1.78; P -0.19 2.01 1.74; P -0.19 2.01 -1.74; P -1.84 -1.01 1.71; P -1.84 -1.01 -1.72; Mo 1.40 2.87 0.00; Mo -0.15 -0.02 3.22; Mo -0.15 -0.02 -3.22; Mo 1.50 -2.87 0.00; Mo -1.77 -2.85 0.00; Mo -1.80 2.84 0.00; Mo -3.40 -0.01 0.00"}, "path": {"about": "Energies here are r²SCAN's with the quicker settings, over form A, which is the lowest with the final ones. These hops can be repeated without end, and each round advances the guest by 2.8 Å along [1 -1 0] on average.", "forms": {"A": {"energy, eV": 0.0, "form": "The guest is on a site of Mo, 0.14 Å from its centre. Empty site: Mo (3.1 Å from the guest)."}, "B": {"energy, eV": 3.68, "form": "The guest is on a site of Mo, 0.15 Å from its centre. Empty or shared sites: Mo (3.1 Å from the guest), Mo (5.5 Å from the guest). An atom of Mo (4.4 Å from the guest) lies off the sites, 2.27 Å from an atom of P."}, "C": {"energy, eV": 0.52, "form": "The guest is on a site of Mo, 0.04 Å from its centre. Empty site: Mo (5.6 Å from the guest)."}}, "hops": [{"from": "A", "to": "B", "in which": "an atom of Mo moves 1.67 Å", "top, eV": 3.94}, {"from": "B", "to": "C", "in which": "an atom of Mo moves 1.63 Å", "top, eV": 3.94}, {"from": "C", "to": "B", "in which": "an atom of Mo moves 1.63 Å", "top, eV": 3.94}, {"from": "B", "to": "A", "in which": "an atom of Mo moves 1.67 Å", "top, eV": 3.94}, {"from": "A", "to": "A", "in which": "an atom of Mo moves 3.28 Å", "top, eV": 3.77}, {"from": "A", "to": "A", "in which": "the guest moves 2.96 Å", "top, eV": 1.31}]}, "notes_on_the_results": {"doubts": ["The final run for the highest saddle fell 0.12 eV into another electronic or magnetic state, and the atoms weren't relaxed again.", "With the final settings the highest saddle has forces of up to 1.01 eV/Å, so its energy may be a little high.", "The final run for another saddle fell 0.13 eV into another electronic or magnetic state, and the atoms weren't relaxed again.", "A host atom's hop limits the path, and atoms can take wrong sites well under its top. Cycles with two host atoms on wrong sites weren't tried, so the barrier is an upper bound."]}, "run_times": ["r²SCAN relaxation of the perfect supercell, in our DFT code (128 atoms): 72 s on 16 vCPUs (AMD EPYC).", "r²SCAN single points at the full cutoff, on the fine mesh with a search for lower electronic states, and on the coarse mesh, in our DFT code (128 atoms): 1,116 s on 16 vCPUs (Intel Xeon).", "single points in PBEsol, RPBE, optB86b-vdW, in our DFT code, 2 runs (127 to 128 atoms): 131 to 164 s each on 8 vCPUs (AMD EPYC).", "relaxations of a reference crystal or molecule in each functional, in our DFT code, 8 runs (1 to 8 atoms): 5 to 62 s each on 8 vCPUs (AMD EPYC).", "a search for forms and paths with the learned potential PET-OMat-S 1.0, which only proposes structures (127 atoms): 1,407 s on 8 vCPUs (AMD EPYC).", "a stretch of the search for the lowest path, which is many r²SCAN relaxations and elastic bands, in our DFT code, 2 runs (127 atoms): 537 to 649 s each on one H100.", "a search for forms and paths with the learned potential PET-MAD-S 1.6, which only proposes structures (127 atoms): 5,255 s on 8 vCPUs (AMD EPYC).", "r²SCAN single points at the full cutoff, on the fine mesh with a search for lower electronic states, and on the coarse mesh, in our DFT code, 7 runs (127 to 128 atoms): 34 to 88 s each on one H100.", "single points in PBEsol, RPBE, optB86b-vdW, in our DFT code, 2 runs (127 to 128 atoms): 11 to 123 s each on one H100.", "a search for single sites' forms with the learned potential PET-OMat-S 1.0, which only proposes structures, 2 runs (127 to 128 atoms): 82 to 412 s each on 4 vCPUs (AMD EPYC).", "r²SCAN relaxations of one site, in our DFT code, 2 runs (127 to 128 atoms): 73 to 115 s each on 8 vCPUs (AMD EPYC, AMD EPYC 9755).", "r²SCAN single points at the full cutoff, on the fine mesh with a search for lower electronic states, and on the coarse mesh, in our DFT code (127 atoms): 407 s on 32 vCPUs (AMD EPYC)."]}